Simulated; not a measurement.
{"formula": "Ca2AgBiS4", "space_group": "Fmm2", "property": "point defect", "of": {"defect": "Sr on Ag's site"}, "method": {"name": "HSE06 supercell at one k-point, with the atoms held where r²SCAN left them after a search in PBEsol, and corrected for its size", "program": "VASP 6.6.1, with our DFT code for the band gap and the permittivities, and pydefect 0.10.1 for the correction"}, "notes": ["Charges from +1 to −1 were calculated, in a supercell of 48 atoms whose images lie 10.6 Å apart. There, at one mean-value k-point, away from Γ, VASP relaxed ten defect structures with PBEsol, and then, with r²SCAN, the best at each charge that the defect held. A relaxation stops, often at its first step in the second functional, once it is predicted to gain under 4 meV more in the first or 8 meV in the second, and that gain is counted. One that runs out of steps may have up to 50 meV left. The size correction (after Kumagai and Oba) uses a static permittivity of 26 to 71 by axis.", "Only the nearest neighbours are listed, so longer bonds may be left out.", "A shallow level's depth isn't the hybrid's own, since the model takes its mass and permittivity from the study in r²SCAN.", "The remaining notes are on the crystal's structure and ground state.", "The ground state's two gaps alone don't show whether spin–orbit coupling has inverted the bands.", "r²SCAN puts Cu's and Ag's filled d levels too high, so such a compound's gap is typically 0.6 to 1.1 eV too narrow, and can close.", "With spin–orbit coupling a gap in r²SCAN is usually too narrow, unless the bands are inverted, so it needn't be nearer the real one than the gap without."], "caution": "Some of these results are doubtful; see the notes after them.", "values": {"host_band_gap_eV": 1.31, "stable_charges": [1, 0], "transition_levels": [{"charges": "+1/0", "above_valence_band_eV": 1.31, "below_conduction_band_eV": 0.0, "kind": "shallow donor"}]}, "structure": {"cell": {"a": 8.003, "b": 11.466, "c": 8.03}, "sites": [["Ag", "4a", 0, 0, 0], ["Ca", "8b", 0.25, 0.25, 0.2178], ["Bi", "4a", 0, 0, 0.4846], ["S", "8c", 0, 0.2459, 0.4687], ["S", "8d", 0.2394, 0, 0.7117]], "relaxed_in": "r²SCAN", "starting_structure": "a calculated one from the Alexandria database"}, "ground_state": {"method": "r²SCAN", "program": "our DFT code", "energy_above_hull_meV_per_atom": 13, "magnetic_order": "none"}, "notes_on_the_results": {"notes": ["VASP then ran HSE06 on two of the defect's structures and on the perfect cell, with the atoms held. Those are the states that were stable in r²SCAN or might become so, and the hybrid hasn't tested any other charge. The valence-band top is the perfect cell's highest level, moved by r²SCAN's step from its k-point to the true top, and the gap of 1.3 eV is HSE06's by our DFT code. These values leave out spin–orbit coupling, which narrows the ground state's gap by 0.68 eV.", "As the Fermi level rises through the gap, the defect's charge goes from +1 to 0. (+1/0) is shallow: no deeper state of its electron was found, and a hydrogen-like model with a calculated band mass of 0.25 free-electron masses binds it by under 0.01 eV. No negative state was found to be stable in the gap.", "Counting from the valence-band top, the study from r²SCAN's energies, in the same gap, has (+1/0) shallow, under 0.01 eV from the conduction-band bottom by a hydrogen-like model.", "At a charge of +1, it has 6 S at 2.90 to 2.96 Å, where Ag had 6 S at 2.69 to 3.01 Å, and lies 0.5 Å off the site.", "At a charge of −1 the extra electrons spread widely from each of the search's usual starting structures that settled in PBEsol, whose conduction band lies too low. So four distorted starting structures were relaxed again at a k-point where that band lies 0.12 eV higher. None gave a settled structure with those electrons localised in the gap. A DX centre isn't ruled out."], "on_the_method": {"known_error": "Twenty donors' levels were 0.13 eV from measured ones on average, but the eight deeper than 0.1 eV were 0.3 off and the worst 1.2."}}, "run_times": {"this_property": ["Our DFT code, r²SCAN single point (8 atoms, 4×4×4 k-mesh): 14 s on 4 vCPUs (AMD EPYC).", "Our DFT code, HSE06 single point with band energies (8 atoms, 75 k-points, bands at 7 k-points): 79 s on 16 vCPUs (AMD EPYC).", "Our DFT code, HSE06 single point (8 atoms, 75 k-points): 37 s on 16 vCPUs (AMD EPYC).", "Our DFT code, r²SCAN single point with band energies (8 atoms, 5×5×5 k-mesh, bands at 4 k-points): 10 s on 4 vCPUs (AMD EPYC).", "Our DFT code, r²SCAN DFPT Γ-point phonons, permittivity and Born charges with their ground state (8 atoms, 128 k-points, 9×9×9 k-mesh for the density and further k-points of its own for the field's response): 2.1 min on 16 vCPUs (AMD EPYC).", "Our DFT code, r²SCAN DFPT Γ-point phonons with their ground state (8 atoms, 432 k-points): 50 s on 16 vCPUs (AMD EPYC).", "pydefect, finite-size charge corrections, 10 runs: 2 to 3 s each on 4 vCPUs, summing to 25 s.", "Its runs, timed or not, include those on the perfect crystal, and the semilocal search for the defect's structures."]}}